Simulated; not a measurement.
{"formula": "ZnBe2S3", "space_group": "Fdd2", "property": "point defect", "of": {"defect": "S on Zn's site"}, "method": {"name": "HSE06 supercell at one k-point, with the atoms held where r²SCAN left them after a search in PBEsol, and corrected for its size", "program": "VASP 6.6.1, with our DFT code for the band gap and the permittivities, and pydefect 0.10.1 for the correction"}, "notes": ["Charges from +4 to −2 were calculated, in a supercell of 72 atoms whose images lie 10.0 Å apart. There, at one mean-value k-point, away from Γ, VASP relaxed 27 defect structures with PBEsol, and then, with r²SCAN, the best at each charge that the defect held. A relaxation stops, often at its first step in the second functional, once it is predicted to gain under 4 meV more in the first or 8 meV in the second, and that gain is counted. One that runs out of steps may have up to 50 meV left. The size correction (after Kumagai and Oba) uses a static permittivity of 7.7 to 7.8 by axis.", "Only the nearest neighbours are listed, so longer bonds may be left out.", "The remaining notes are on the crystal's structure and ground state.", "The gap in r²SCAN is typically 20 to 30% too narrow, by our tests."], "caution": "Some of these results are doubtful; see the notes after them.", "values": {"host_band_gap_eV": 4.1, "stable_charges": [2, 1, 0, -2], "further_charges_may_be_stable": true, "transition_levels": [{"charges": "+2/+1", "above_valence_band_eV": 0.2, "below_conduction_band_eV": 3.9}, {"charges": "+1/0", "above_valence_band_eV": 0.83, "below_conduction_band_eV": 3.27}, {"charges": "0/-2", "above_valence_band_eV": 2.26, "below_conduction_band_eV": 1.84}]}, "structure": {"cell": {"a": 7.148, "b": 21.424, "c": 10.031}, "sites": [["Zn", "16b", 0.0017, 0.1696, 0], ["Be", "8a", 0, 0, 0.0005], ["Be", "8a", 0, 0, 0.4999], ["Be", "16b", 0.0009, 0.1656, 0.4991], ["S", "16b", 0.0018, 0.2576, 0.1332], ["S", "16b", 0.0161, 0.4212, 0.6233], ["S", "16b", 0.0162, 0.0825, 0.6174]], "relaxed_in": "r²SCAN", "starting_structure": "a calculated one from the Alexandria database"}, "ground_state": {"method": "r²SCAN", "program": "our DFT code", "energy_above_hull_meV_per_atom": 19, "magnetic_order": "none"}, "notes_on_the_results": {"notes": ["VASP then ran HSE06 on five of the defect's structures and on the perfect cell, with the atoms held. Those are the states that were stable in r²SCAN or might become so, and the hybrid hasn't tested any other charge. The valence-band top is the perfect cell's highest level, moved by r²SCAN's step from its k-point to the true top, and the gap of 4.1 eV is HSE06's by our DFT code.", "As the Fermi level rises through the gap, the defect's charge goes from +2 to +1, then 0, then −2. (+2/+1) lies 0.20 eV above the valence-band top and 3.90 eV below the conduction-band bottom. (+1/0) lies 0.83 eV above the valence-band top and 3.27 eV below the conduction-band bottom. (0/−2) lies 2.26 eV above the valence-band top and 1.84 eV below the conduction-band bottom. It takes more than one electron at once, but there the charge −1 lies 0.01 eV higher, so near that a negative U isn't shown.", "Counting from the valence-band top, the study from r²SCAN's energies, in the same gap, has (+2/+1) at 0.30 eV; (+1/0) at 1.00 eV; (0/−1) at 2.32 eV; (−1/−2) at 2.41 eV.", "At a charge of +2, it has 4 S at 2.14 to 2.60 Å, where Zn had 4 S at 2.31 Å. At a charge of +1, with one unpaired electron and 70% of the atoms' spin on two S, it has 3 S at 2.16 to 2.48 Å, where Zn had 4 S at 2.31 Å (of which 1 S is now 2.87 Å away), and lies 0.4 Å off the site. At a charge of 0, it has 3 S at 2.25 to 2.40 Å, where Zn had 4 S at 2.31 Å (of which 1 S is now 3.07 Å away), and lies 0.7 Å off the site. At a charge of −2, it has 1 S at 2.02 Å and 1 Be at 2.05 Å, where Zn had 4 S at 2.31 Å (of which 3 S are now 2.81 to 3.36 Å away), and lies 1.5 Å off the site, and one S atom has moved 0.8 Å away from the defect's site.", "That near the valence-band top, and at so high a charge, (+2/+1) may not lie in the gap at all, given the error of the correction for the cell's size.", "HSE06 often makes so wide a gap too narrow, by a few tenths of an eV or, in the widest, by over 2 eV, so levels may lie further from one edge or both than is given, and one just inside the true gap may be missed."], "on_the_method": {"known_error": "This sort of defect wasn't checked systematically, but donors' levels deeper than 0.1 eV were 0.3 eV from measured ones on average, and anion vacancies' 0.5 eV."}}, "run_times": {"this_property": ["Our DFT code, r²SCAN single point (24 atoms, 32 k-points): 13 s on 4 vCPUs (Intel Xeon).", "Our DFT code, HSE06 single point with band energies (24 atoms, 15 k-points, bands at 1 k-point): 45 s on 16 vCPUs (AMD EPYC).", "Our DFT code, r²SCAN single point with band energies (24 atoms, 63 k-points, bands at 4 k-points): 18 s on 4 vCPUs (Intel Xeon).", "Our DFT code, r²SCAN DFPT Γ-point phonons, permittivity and Born charges with their ground state (24 atoms, 32 k-points, further k-points of its own for the field's response): 78 s on 16 vCPUs (AMD EPYC).", "pydefect, finite-size charge corrections, 29 runs: 2 to 4 s each on 4 vCPUs (AMD EPYC), summing to 86 s.", "Its runs, timed or not, include those on the perfect crystal, and the semilocal search for the defect's structures."]}}